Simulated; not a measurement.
{"formula": "La3Cu3Sb4", "space_group": "I-43d", "property": "self-trapping of a carrier as a small polaron", "of": {"carrier": "electron"}, "method": {"name": "r²SCAN supercell at one k-point, searched from several distortions in PBEsol, with the carrier's self-interaction avoided by taking its energy from an orbital of the distorted, neutral cell and its forces from a run with a twentieth of it", "program": "VASP 6.6.1, with our DFT code for the permittivities", "known_error": "In 34 cases in oxides and halides, of which only three were free holes, it agreed with measurement on whether a carrier traps itself."}, "notes": ["The values leave out spin–orbit coupling."], "caution": "The crystal's structure or ground state is in some doubt; see the notes after the results.", "structure": {"cell": {"a": 9.888}, "sites": [["La", "12a", 0.375, 0, 0.25], ["Cu", "12b", 0.875, 0, 0.25], ["Sb", "16c", 0.0779, 0.0779, 0.0779]], "relaxed_in": "r²SCAN", "starting_structure": "a calculated one from the Materials Project"}, "values": {"trapping_energy_eV": 0.0}, "ground_state": {"method": "r²SCAN", "program": "our DFT code", "energy_above_hull_meV_per_atom": 0, "magnetic_order": "none"}, "notes_on_the_results": {"notes": ["The supercell has 60 atoms, and its images lie 9.9 Å apart. In that cell, at one mean-value k-point, away from Γ, VASP relaxed two starting distortions with PBEsol, in which none bound the electron, and then the likeliest of them with r²SCAN. In r²SCAN, at that k-point, the undistorted cell's lowest empty orbital is 54% on La, 29% on Cu and 17% on Sb, counting only what lies within spheres about the atoms, which would miss much of it if it is s-like.", "No self-trapped electron was found. From the likeliest starting structure it spread too far to count as localised in both functionals, even when the forces that it exerts on the atoms were artificially increased. So the trapping energy is given as 0. A large polaron, wider than the cell, isn't ruled out.", "A starting distortion around a single atom was calculated for La and Cu, and for no other element. Much of the conduction-band bottom lies on La, whose 4f levels r²SCAN puts too low, so the result is less certain than usual.", "The remaining notes are on the crystal's structure and ground state.", "The ground state's band edges weren't searched for again with spin–orbit coupling, so its gap with that may be too wide.", "In r²SCAN, a gap as narrow as this crystal's is often half the real one, or less."]}, "run_times": {"this_property": ["Our DFT code, r²SCAN single point (20 atoms, 3×3×3 k-mesh): 12 s on 4 vCPUs (Intel Xeon 6975P-C).", "Our DFT code, r²SCAN DFPT permittivity and Born charges with their ground state (20 atoms, 3×3×3 k-mesh): 15 min on 16 vCPUs (Intel Xeon).", "Our DFT code, r²SCAN DFPT Γ-point phonons with their ground state (20 atoms, 3×3×3 k-mesh): 24 min on 16 vCPUs (AMD EPYC)."]}}